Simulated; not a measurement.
{"formula": "CsZnBe3F9", "space_group": "P-6c2", "property": "orbital make-up of the electronic states", "method": {"name": "r²SCAN, with Löwdin's projections of the states", "program": "our DFT code", "known_error": "In our tests on 61 crystals, our DFT code and VASP agreed within 0.05 eV on a centre and 1 point on a share nine times in ten, but another choice of orbitals often changes a share by 10 to 60% of itself, and typically moves a centre by 0.1 eV, or by 0.3 for an early metal's d and 0.7 for a metal's p."}, "notes": ["Our DFT code projects the states on free atoms' orbitals, made orthogonal by Löwdin's method, and our own script averages over energy, so counts and shares are approximate.", "A shell's centre is the mean energy of the middle 80% of its filled states, over all its element's atoms, and its marks are the means around their 10% and 90% points. Its count includes its share of the bonds, so a formally empty shell has one too.", "What a shell has below the lowest energy that is counted, as in the 2s bands of N, O and F, is left out, so its count can be short.", "In our tests against measurement (in arXiv:1505.05245 and arXiv:2007.11150), r²SCAN put the d states of Zn and Cd 1.6 to 3.2 eV too high.", "Energies are from the valence-band top, and states are counted down to −12 eV, or −17 for Cs 5p and Zn 3d. A shell may have gaps between its marks, so its centre is a mean and needn't be a level. Weight in a distant band can pull a mark far out, and the centre too.", "The shares of the highest filled and the lowest empty state are means over any states that are degenerate with them. Those within 0.3 eV can differ, since a flatter band nearby can outweigh that state.", "The empty d shell of Cs isn't projected on, so the other atoms' shares take in part of that weight.", "These states are calculated without spin–orbit coupling, which would split Cs 5p.", "The remaining notes are on the crystal's structure and ground state.", "The gap of a halide in r²SCAN is typically 25 to 35% too narrow, by our tests."], "caution": "Some of these results are doubtful; see the notes after them.", "values": {"filled_shells": {"Cs 5p": {"electrons_per_atom": 5.9, "centre_eV": -4.26, "lower_mark_eV": -4.7, "upper_mark_eV": -2.5}, "Zn 3d": {"electrons_per_atom": 10.0, "centre_eV": -2.0, "lower_mark_eV": -3.9, "upper_mark_eV": -0.1}, "F 2p": {"electrons_per_atom": 5.7, "centre_eV": -2.3, "lower_mark_eV": -4.6, "upper_mark_eV": -0.7}}, "shares_within_0.3_eV_of_the_valence_band_top_percent": {"F 2p": 53, "Zn 3d": 44, "the rest": 3}, "shares_within_0.3_eV_of_the_conduction_band_bottom_percent": {"F 2p": 3, "the rest": 97}, "shares_of_the_highest_filled_state_percent": {"F 2p": 55, "Zn 3d": 43, "the rest": 2}, "shares_of_the_lowest_empty_state_percent": {"F 2p": 2, "the rest": 98}}, "structure": {"cell": {"a": 6.805, "c": 9.757}, "sites": [["Cs", "2a", 0, 0, 0], ["Zn", "2c", "1/3", "2/3", 0], ["Be", "6k", 0.467, 0.0566, 0.25], ["F", "6k", 0.4267, 0.2683, 0.25], ["F", "12l", 0.0808, 0.4372, 0.1206]], "relaxed_in": "r²SCAN", "starting_structure": "a guess, made by putting other elements into another crystal's structure, and relaxing or resizing it with learned potentials"}, "ground_state": {"method": "r²SCAN", "program": "our DFT code", "energy_above_hull_meV_per_atom": 0, "magnetic_order": "none"}, "notes_on_the_results": {"notes": ["The highest energy at which Cs 5p holds most of the states is −4.29 eV, with no empty range between that and the next filled states.", "The rest of the states lies in shells that aren't named, such as most elements' outer s, or in no orbital, as between the atoms. At the conduction-band bottom it is so large that the named shells are a poor description. Most metals' empty p shells aren't projected on, so their neighbours' counts and shares take in part of that weight."]}, "run_times": {"this_property": ["Our DFT code, r²SCAN single point with density of states (28 atoms, 75 k-points, 600-point k-mesh for the density of states): 51 s on 16 vCPUs (Intel Xeon)."]}}